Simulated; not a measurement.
{"formula": "Li2O", "space_group": "Fm-3m", "property": "phonon-limited carrier mobility", "of": {"carriers": "holes"}, "method": {"name": "Iterated Boltzmann equation with all phonons and electron–phonon matrix elements in PBEsol at the structure given, dipoles and quadrupoles included, on bands that our own script fitted to HSE06's, with spin–orbit coupling in the bands but not in the permittivities", "program": "ABINIT 10.8.3, and our DFT code for HSE06's bands", "known_error": "It leaves out defects, dopants, polarons and two-phonon scattering, and in our tests ten mobilities of crystals without oxygen came out 0.7 to 3.2 times those measured, and those of KTaO₃'s and anatase's electrons, which lie in bands of d states, five and eight times."}, "notes": ["The remaining notes are on the crystal's structure and ground state.", "The gap in r²SCAN is typically 20 to 30% too narrow, by our tests."], "caution": "Some of these results are doubtful; see the notes after them.", "structure": {"cell": {"a": 4.573}, "sites": [["Li", "8c", 0.25, 0.25, 0.25], ["O", "4a", 0, 0, 0]], "relaxed_in": "r²SCAN", "starting_structure": "a measured one from the Crystallography Open Database"}, "values": {"drift_mobility_300K_cm2_per_V_s": 15, "weighted_mobility_300K_cm2_per_V_s": 170, "diffusion_coefficient_300K_cm2_per_s": 0.39, "momentum_relaxation_time_300K_fs": 20, "acoustic_branches_share_of_resistance_to_nearest_5_percent": 15, "conductivity_mass_300K_in_electron_masses": 2.3, "density_of_states_mass_of_all_valleys_300K_in_electron_masses": 5.2, "effective_density_of_states_300K_1e19_per_cm3": 29, "modelled_seebeck_coefficient_at_1e18_per_cm3_300K_microvolt_per_K": 670, "modelled_highest_power_factor_300K_microwatt_per_cm_K2": 24, "electronic_permittivity": 2.7, "static_permittivity": 7.0, "highest_phonon_energy_meV": 91}, "measured": ["The measured static permittivity is 8.06, by infrared reflectivity, on a single crystal (quoted by Shannon et al., American Mineralogist, 1992).", "The measured electronic permittivity is 2.68, on a single crystal (quoted by Sony and Shukla, arXiv:0801.3308, 2008).", "A static permittivity can change greatly with temperature where a phonon is soft."], "ground_state": {"method": "r²SCAN", "program": "our DFT code", "energy_above_hull_meV_per_atom": 0, "magnetic_order": "none"}, "notes_on_the_results": {"notes": ["The power factor isn't converged with the carriers' mesh of wavevectors.", "The holes lie in one valley at Γ. The band nearest the gap holds 82% of the holes, and the next bands hold the rest.", "The permittivities are PBEsol's, with its gap widened by 1.75 eV, as much as HSE06 widens it between PBEsol's edges. 1/ε∞ − 1/ε₀, together with the polar phonons' energy, sets how strongly those of long wavelength scatter. At shorter wavelengths the scattering keeps more of PBEsol's own screening.", "The Seebeck coefficient and the power factor are from a model with these carriers alone, in which the conductivity is a power of the energy, fitted to the Boltzmann equation's solution. The power factor is the highest within the doping that the model covers, at about 5 × 10²⁰ per cm³. The model leaves out scattering by dopants, screening by their carriers, and phonon drag. In our tests on 19 samples of seven crystals, within the doping that it covers, it gave 0.3 to 1.4 times the measured Seebeck coefficients, and typically 0.8 times. It gave 1.2 to 6 times four measured power factors. Whether a crystal with so wide a gap can be doped that far isn't calculated. With a third as many wavevectors the power factor is 45% higher, so it isn't converged and is probably too high.", "With PBEsol's own bands (conductivity mass 2.5 mₑ) and electronic permittivity (2.9), the mobility would be about 0.81 times as high. With a third as many wavevectors for the carriers, the mobility changes by under 2%.", "The Fröhlich coupling constant is roughly 4, by the highest phonon alone, so the holes are polarons that are heavier than their bands say, and these lowest-order rates of scattering are rough."]}, "run_times": {"this_property": ["ABINIT, PBEsol search for band valleys with its ground state (3 atoms, bands with spin–orbit coupling): 56 s on 32 vCPUs (Intel Xeon).", "ABINIT, PBEsol DFPT electron–phonon coupling with its ground state and iterative Boltzmann mobilities (3 atoms, 5×5×5 q-mesh, k-meshes up to 32×32×32 near the band edge, bands with spin–orbit coupling): 16 min on 60 vCPUs (AMD EPYC)."]}}